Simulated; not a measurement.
{"formula": "Ta2Pd8Ga", "space_group": "Immm", "property": "electric field gradients and quadrupole couplings", "method": {"name": "r²SCAN", "program": "our DFT code", "known_error": "In our tests on 74 crystals, 83 quadrupole couplings of various elements lay typically 10% from the measured ones, and within 25% four times in five, though small ones can be far off."}, "notes": ["The gradients are for atoms at rest. Vzz is the tensor's principal value of largest size. A coupling is the size of eQVzz/h, for the isotope's tabulated quadrupole moment Q (Stone, IAEA, INDC(NDS)-0833, 2021). A site's number counts its element's sites in the structure's order.", "Spin–orbit coupling is left out, which can move the gradients at and beside Ta. In our tests it moved some heavy elements' by next to nothing, and Bi's in Bi₂Se₃ by over half."], "caution": "Some of these results are doubtful; see the notes after them.", "values": {"sites": {"Ta": {"Vzz_1e21_V_per_m2": -13.9, "asymmetry": 0.59, "isotope": "181Ta", "quadrupole_coupling_size_MHz": 1064, "highest_NQR_line_MHz": 220}, "Pd1": {"Vzz_1e21_V_per_m2": -1.86, "asymmetry": 0.9, "isotope": "105Pd", "quadrupole_coupling_size_MHz": 29.8, "highest_NQR_line_MHz": 8.0}, "Pd2": {"Vzz_1e21_V_per_m2": 9.08, "asymmetry": 0.24, "isotope": "105Pd", "quadrupole_coupling_size_MHz": 145, "highest_NQR_line_MHz": 43.0}, "Pd3": {"Vzz_1e21_V_per_m2": 5.24, "asymmetry": 0.45, "isotope": "105Pd", "quadrupole_coupling_size_MHz": 83.6, "highest_NQR_line_MHz": 24.2}, "Ga": {"Vzz_1e21_V_per_m2": 5.13, "asymmetry": 0.94, "Vzz_axis": "along a", "isotope": "69Ga", "quadrupole_coupling_size_MHz": 21.2, "highest_NQR_line_MHz": 12.1}}}, "structure": {"cell": {"a": 4.525, "b": 5.668, "c": 13.342}, "sites": [["Ta", "4i", 0, 0, 0.1884], ["Pd", "4g", 0, 0.2423, 0], ["Pd", "4j", 0.5, 0, 0.3166], ["Pd", "8l", 0, 0.2633, 0.3607], ["Ga", "2c", 0.5, 0.5, 0]], "relaxed_in": "r²SCAN", "starting_structure": "a calculated one from the Alexandria database"}, "ground_state": {"method": "r²SCAN", "program": "our DFT code", "energy_above_hull_meV_per_atom": 85, "magnetic_order": "none"}, "notes_on_the_results": {"notes": ["By Löwdin's projections, Ga's p orbital along the axis of Vzz holds 0.84 electrons, and the two across it 0.82 each on average. These counts move charge from anions to cations, so they compare only between sites with like neighbours, and to about 0.03 electron. In our tests an imbalance of under 0.2 electron followed the gradient poorly.", "The gradient at Pd1, Pd2 and Pd3 is what is left of large parts that cancel. In our repeats of gradients over 0.3 × 10²¹ V/m² that passed our other checks, our DFT code's and VASP's sizes differed by over a quarter at 3 of 36 sites of Pd and 12 of 55 of Pt.", "At Ta, Pd1, Pd2 and Pd3, a coarser mesh of k-points may change the gradient by up to a quarter, or by 0.04 × 10²¹ V/m² where it is small.", "Where the asymmetry is near 1, Vzz's sign and axis say little."]}, "run_times": {"this_property": ["Our DFT code, r²SCAN single point with electric field gradients (11 atoms, 1,125 k-points): 23 s on 16 vCPUs (Intel Xeon).", "Our DFT code, r²SCAN single point with electric field gradients (11 atoms, 540 k-points): 73 s on 4 vCPUs (Intel Xeon).", "Our DFT code, r²SCAN single point (11 atoms, 540 k-points): 2.2 min on 4 vCPUs (Intel Xeon).", "Together these used 20 vCPU-minutes."]}}